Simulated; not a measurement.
{"series": "Guests making the same hops into vacancies of amorphous Ti₃₅Al₁₅N₅₀, in which only the guest changes", "guest": "Zn", "host": "amorphous Ti₃₅Al₁₅N₅₀", "what": "One Zn atom on a site of Ti, hopping into a vacancy of that site's element beside it. A real glass needn't diffuse by vacancies, which can close up, above all when it's warm.", "method": "Plane-wave PAW DFT in our DFT code, in neutral cells at the host's own lattice, with a Gaussian smearing of 0.1 eV and no vibrational terms. r²SCAN relaxed the atoms to about 0.025 eV/Å, and ran climbing-image elastic bands to 0.06, at the one k-point (¼, ¼, ¼) and without the program's default test that a top has only one unstable direction. Its energies are single points with a search for lower electronic states, on a shifted 2×2×2 mesh, with a smooth cutoff centred on 510 eV, and are extrapolated to no smearing. PBEsol and RPBE have the same structures, scaled to the host's volume in that functional, with no relaxation or search of their own, so a very low barrier can come out negative. They start from r²SCAN's state, or for a foreign guest from V to Ni afresh, with a moment on it.", "search": "The learned potential PET-MAD-S 1.6 tried 24 random vacancies, each with up to three of its nearest like atoms. 23 stayed open at both ends of a hop with a barrier, and each took its easiest such hop. r²SCAN ran 12 of them for the host's own atom, and these are among those that it confirmed. So they aren't a fair sample of all its sites, and probably favour that atom over a guest. A guest starts from that atom's band. The potential also relaxed three bowed paths for it, and r²SCAN ran the lowest that went another way, if that was about as low. Other neighbours' hops, and the vacancy's way back round the guest, weren't tried.", "definitions": "The substitution energy is that of exchanging a host atom for the guest, with both elements as reservoirs. It and the binding count from any lower state to which the host relaxed once its atom was put back (host_settled_by_eV). A vacancy's formation energy is against its own element too. The binding is positive where the guest makes the vacancy cheaper to form. The barrier is the path's top over its start. The activation over the host's own atom is the guest's barrier, less that atom's on the same hop and less the binding. An element's reference is its crystal, relaxed in each functional: hexagonal close-packed Zn; hexagonal close-packed Ti. A rate is (kT/h) exp(−barrier/kT), with that prefactor assumed, for a guest that is already at the start. It ignores the hop back, and so is no rate of diffusion. Neighbours lie within 0.45 Å of the sum of the two covalent radii. Charges and volumes are Bader's, and are null where the program warned of unstable basins at or beside the guest, and for Be, whose charges proved erratic. Moments are Hirshfeld's, and in a host that is otherwise no magnet a small one on the cell alone may be an artefact. atoms_near lists those within 3.6 Å of the guest, by their x, y and z from it in Å. band is at the one k-point, and gives each image's distance of the guest from its start in Å, and its energy in eV. Of the other bands, an unfinished one was usually stopped as too high, so its top is no saddle, and one to no well ends under 0.05 eV below its top. band's_warnings are the program's own codes. estimated_change_at_a_relaxed_volume_eV comes from the pressures and the bulk modulus, and isn't included in any value.", "lab_check": "This sort of host hasn't been checked. In metallic glasses, changes between guests in the main method's mean activation over the host's own atom missed those in measured activation energies of diffusion by 105% of their size.", "known_errors": "Sites differ, and one guest's barriers in one host scatter by a median 60% of their mean. A missed path leaves a barrier too high. Twice as many bowed paths from another seed moved 48 barriers by a mean of 0.000 eV (0.0% of their mean size). Going from the one k-point to the mesh moved 1309 barriers of voids and vacancies by a mean of 0.05 eV (5% of their mean size), and a 3×3×3 mesh then moved 16 voids' barriers by a mean of 0.02 eV (1% of their mean size). VASP's r²SCAN, on the same structures, differed from 23 barriers by a mean of 0.005 eV (0.5% of their mean size). The test of a top's order left 13 voids' barriers unchanged, 12 of them in metallic glasses. Three more, in trial cells of nitrides, gave no comparison, as the repeat found a lower start. No larger cell was tried.", "the_host": {"cells": "3 periodic cells with no surface, chosen from four or five for a low energy and no strong Bragg peak, though so small a cell can be partly ordered or demixed. Learned potentials quenched them from the melt (NEP89, under 1 GPa, at about 400 K/ps; PET-MAD-S 1.6 at about 200 K/ps), with springs to keep hot anions from pairing. The learned PET-MAD-S 1.6 annealed each briefly and kept whichever of 430 or more local disturbances, swaps of unlike atoms among them, lowered it, and r²SCAN relaxed it to about zero stress. Such a glass can still settle further, and a deposited film can be more porous, less pure or crystalline.", "atoms_in_a_cell": {"Al": 18, "N": 60, "Ti": 42}, "in_r²SCAN_without_spin": {"density_g_cm3": 4.16, "one_cell's_rough_bulk_modulus_GPa": 170, "states_at_the_Fermi_level_per_eV_and_atom": 0.29, "mean_Bader_charges_e": {"Al": 2.34, "N": -1.94, "Ti": 1.77}}}, "over_the_hops": {"on_Ti_sites": {"substitution_energy_eV": {"count": 4, "mean": {"r²SCAN": 2.63, "PBEsol": 2.87, "RPBE": 2.54}, "r²SCAN's_range": [2.21, 2.81], "r²SCAN's_standard_error": 0.14, "methods'_agreement_beyond_0.05_eV": {"on_each_member's_sign": {"agree": 4, "disagree": 0}, "on_each_pair's_order": {"agree": 3, "disagree": 2, "too_close_to_tell": 1}}}, "binding_to_the_vacancy_eV": null, "barrier_eV": {"count": 2, "mean": {"r²SCAN": 0.57, "PBEsol": 0.52, "RPBE": 0.45}, "r²SCAN's_range": [0.07, 1.06], "r²SCAN's_standard_error": 0.5, "methods'_agreement_beyond_0.05_eV": {"on_each_member's_sign": {"agree": 1, "disagree": 0, "too_close_to_tell": 1}, "on_each_pair's_order": {"agree": 1, "disagree": 0}}}, "activation_over_the_host's_own_atom_eV": null}}, "hops": [{"hop": 1, "cell": 1, "between_sites_of": "Ti", "no_binding": "The guest's places with and without the vacancy are 1.7 Å apart, so the difference between two sites might count as binding.", "doubts": ["At the start, the guest lies over 1 Å from its place in the hop of the host's own atom.", "Some of these results are doubtful; see the notes after them."], "barrier_eV": {"r²SCAN": 0.07, "PBEsol": 0.18, "RPBE": 0.05}, "end_over_start_eV": {"r²SCAN": -0.07, "PBEsol": 0.05, "RPBE": -0.09}, "substitution_energy_eV": {"r²SCAN": 2.21, "PBEsol": 2.52, "RPBE": 2.14}, "barrier_of_the_host's_own_atom_eV": {"r²SCAN": 0.31, "PBEsol": 0.4, "RPBE": 0.37}, "vacancy's_formation_energy_with_no_guest_eV": {"r²SCAN": 3.22, "RPBE": 2.9}, "log10_of_the_hop's_rate_per_s": {"100 °C": {"r²SCAN": 12.0, "PBEsol": 10.4, "RPBE": 12.2, "spread": 1.8}, "400 °C": {"r²SCAN": 12.6, "PBEsol": 11.8, "RPBE": 12.8, "spread": 1.0}}, "in_r²SCAN": {"with_no_vacancy": {"distance_from_the_site_Å": 0.8, "neighbours": {"Al": {"count": 1, "shortest_Å": 2.69, "mean_Å": 2.69}, "N": {"count": 2, "shortest_Å": 2.01, "mean_Å": 2.07}, "Ti": {"count": 5, "shortest_Å": 2.69, "mean_Å": 2.91}}, "charge_e": 0.46, "volume_Å³": 14.4, "moment_μB": 0.0, "cell's_moment_μB": 0.3}, "at_the_start": {"neighbours": {"N": {"count": 3, "shortest_Å": 1.9, "mean_Å": 2.01}, "Ti": {"count": 3, "shortest_Å": 3.02, "mean_Å": 3.12}}, "charge_e": 1.07, "volume_Å³": 13.0, "moment_μB": 0.0, "atoms_near": "N -1.69 0.18 -0.85; N 1.12 1.03 1.17; N 0.37 -1.93 -0.99; N 0.81 -1.81 2.05; Al -1.46 -1.93 -1.75; Al -1.19 0.80 -2.65; Ti 0.01 -2.95 0.66; Ti 0.78 -0.07 2.98; N 0.02 2.36 -2.07; Al 0.91 -1.36 -2.76; Ti 0.14 2.55 2.03; N -0.87 1.05 3.05; Ti 2.97 0.90 1.45; Al -3.08 1.45 -0.41; N -1.95 -2.82 0.52; N 1.95 0.17 -2.97; Ti 1.93 2.03 -2.19"}, "at_the_top": {"neighbours": {"N": {"count": 3, "shortest_Å": 1.9, "mean_Å": 2.01}, "Ti": {"count": 3, "shortest_Å": 3.08, "mean_Å": 3.15}}, "charge_e": 1.07, "volume_Å³": 13.1, "moment_μB": 0.0, "cell's_moment_μB": 0.8, "atoms_near": "N -1.69 0.15 -0.85; N 1.11 0.98 1.21; N 0.40 -1.98 -0.95; N 0.84 -1.87 2.11; Al -1.44 -1.98 -1.73; Al -1.18 0.75 -2.66; N 0.09 2.29 -2.00; Ti 0.03 -3.00 0.71; Ti 0.79 -0.14 3.01; Al 0.93 -1.39 -2.69; Ti 0.15 2.51 2.08; N -0.85 1.01 3.11; Al -3.08 1.41 -0.39; Ti 2.97 0.85 1.47; N -1.95 -2.85 0.50; Ti 2.00 1.99 -2.15; N 1.99 0.12 -2.93"}, "moving_most_across_the_top": "Ti, 6.7 Å from the guest", "at_the_end": {"neighbours": {"Al": {"count": 1, "shortest_Å": 2.82, "mean_Å": 2.82}, "N": {"count": 3, "shortest_Å": 1.86, "mean_Å": 1.99}, "Ti": {"count": 2, "shortest_Å": 2.85, "mean_Å": 3.02}}, "charge_e": 1.07, "volume_Å³": 13.1, "moment_μB": 0.0, "cell's_moment_μB": 1.0}, "jump_Å": 1.05, "neighbours_left_behind": 3, "other_atoms_that_moved_over_1_Å": ["N 1.1"], "band": [[0.0, 0.0], [0.0, -0.01], [0.0, -0.02], [0.1, 0.07], [0.1, 0.08], [0.1, 0.07], [0.1, 0.0], [0.3, 0.0], [0.6, 0.0], [0.8, -0.01], [1.1, -0.01]], "band's_warnings": ["neb_end_point"], "moved_with_spin": false, "rise_in_the_cell's_pressure_from_start_to_top_GPa": 0.23, "estimated_change_at_a_relaxed_volume_eV": {"barrier": 0.01}}, "notes_on_the_results": {"doubts": ["The motion across the top is chiefly that of other atoms, so the barrier of the hopping atom's own step may differ."]}}, {"hop": 2, "cell": 1, "between_sites_of": "Ti", "no_binding": "Beside the vacancy the guest led to an arrangement that is lower for the host's own atom too, and that gain would count as binding.", "doubts": ["Some of these results are doubtful; see the notes after them."], "barrier_eV": {"r²SCAN": 1.06, "PBEsol": 0.85, "RPBE": 0.86}, "end_over_start_eV": {"r²SCAN": 0.44, "PBEsol": 0.4, "RPBE": 0.42}, "substitution_energy_eV": {"r²SCAN": 2.75, "PBEsol": 2.91, "RPBE": 2.7}, "barrier_of_the_host's_own_atom_eV": {"r²SCAN": 0.92, "PBEsol": 0.98, "RPBE": 0.81}, "log10_of_the_hop's_rate_per_s": {"100 °C": {"r²SCAN": -1.5, "PBEsol": 1.4, "RPBE": 1.3, "spread": 2.9}, "400 °C": {"r²SCAN": 5.2, "PBEsol": 6.8, "RPBE": 6.7, "spread": 1.6}}, "in_r²SCAN": {"with_no_vacancy": {"distance_from_the_site_Å": 0.3, "neighbours": {"Al": {"count": 1, "shortest_Å": 2.51, "mean_Å": 2.51}, "N": {"count": 3, "shortest_Å": 2.11, "mean_Å": 2.15}, "Ti": {"count": 3, "shortest_Å": 2.88, "mean_Å": 3.01}}, "charge_e": null, "moment_μB": 0.0, "cell's_moment_μB": 1.0}, "at_the_start": {"neighbours": {"Al": {"count": 1, "shortest_Å": 2.53, "mean_Å": 2.53}, "N": {"count": 3, "shortest_Å": 2.07, "mean_Å": 2.12}, "Ti": {"count": 3, "shortest_Å": 2.87, "mean_Å": 2.98}}, "charge_e": 0.54, "volume_Å³": 15.7, "moment_μB": 0.0, "cell's_moment_μB": 1.2, "atoms_near": "N 1.43 0.13 1.49; N -1.15 1.64 0.73; N -0.03 0.86 -1.98; Al -1.08 -2.23 -0.51; Ti -0.54 2.58 -1.15; Ti -0.92 0.80 2.62; Al 2.96 -0.70 0.73; Ti -0.32 -0.68 -3.08; Al -2.94 1.66 0.12; N -0.52 -0.96 3.32; Ti 1.50 -2.83 -1.56; N 2.78 -2.25 -0.26"}, "at_the_top": {"neighbours": {"Al": {"count": 1, "shortest_Å": 2.66, "mean_Å": 2.66}, "N": {"count": 1, "shortest_Å": 1.97, "mean_Å": 1.97}, "Ti": {"count": 4, "shortest_Å": 2.75, "mean_Å": 2.93}}, "charge_e": 0.15, "volume_Å³": 17.6, "moment_μB": 0.0, "cell's_moment_μB": 0.6, "atoms_near": "N -1.35 0.97 -1.06; N 0.39 -1.51 -2.06; N 1.36 1.90 -1.27; Al 1.80 -0.67 1.84; Ti -1.53 -0.81 -2.13; Ti 0.47 -2.70 -0.31; N 0.35 0.21 2.79; Al 1.83 2.21 0.67; Ti -1.64 2.58 0.01; Al -2.27 -1.89 0.94; Ti -0.25 2.07 -2.35; N 1.87 -2.33 0.95; N 3.01 0.75 1.29; N -2.26 1.73 1.79; Ti -1.45 0.60 3.15"}, "moving_most_across_the_top": "the guest", "at_the_end": {"neighbours": {"Al": {"count": 2, "shortest_Å": 2.81, "mean_Å": 2.83}, "N": {"count": 3, "shortest_Å": 1.93, "mean_Å": 2.01}, "Ti": {"count": 3, "shortest_Å": 2.92, "mean_Å": 3.07}}, "charge_e": 1.06, "volume_Å³": 11.7, "moment_μB": 0.0, "cell's_moment_μB": 1.2}, "jump_Å": 3.9, "neighbours_left_behind": 7, "other_atoms_that_moved_over_1_Å": [], "band": [[0.0, 0.0], [0.1, 0.04], [0.5, 0.25], [1.0, 0.6], [1.6, 1.03], [2.3, 0.88], [2.7, 0.86], [2.9, 0.83], [3.5, 0.53], [3.9, 0.38]], "other_bands'_tops_eV": ["1.03"], "moved_with_spin": false, "rise_in_the_cell's_pressure_from_start_to_top_GPa": 0.21, "estimated_change_at_a_relaxed_volume_eV": {"barrier": 0.0}}, "notes_on_the_results": {"doubts": ["At the start, a host atom lies over 1 Å from its place in the hop of the host's own atom.", "At the end, the guest lies over 1 Å from its place in the hop of the host's own atom."]}}, {"hop": 3, "cell": 2, "between_sites_of": "Ti", "no_barrier": "The guest hardly rests at its start, as its path rises by under 0.05 eV, on the band or in the single points.", "no_binding": "The guest's places with and without the vacancy are 1.9 Å apart, so the difference between two sites would count as binding.", "doubts": ["At the start, the guest lies over 1 Å from its place in the hop of the host's own atom."], "substitution_energy_eV": {"r²SCAN": 2.73, "PBEsol": 3.05, "RPBE": 2.6}, "barrier_of_the_host's_own_atom_eV": {"r²SCAN": 0.62, "PBEsol": 0.72, "RPBE": 0.52}, "vacancy's_formation_energy_with_no_guest_eV": {"r²SCAN": 2.84, "PBEsol": 3.07, "RPBE": 2.36}, "in_r²SCAN": {"with_no_vacancy": {"distance_from_the_site_Å": 0.3, "neighbours": {"N": {"count": 4, "shortest_Å": 1.96, "mean_Å": 2.04}, "Ti": {"count": 7, "shortest_Å": 2.64, "mean_Å": 2.82}}, "charge_e": 1.05, "volume_Å³": 9.8, "moment_μB": 0.0, "cell's_moment_μB": 0.3}, "at_the_start": {"neighbours": {"N": {"count": 4, "shortest_Å": 1.9, "mean_Å": 2.05}, "Ti": {"count": 2, "shortest_Å": 2.69, "mean_Å": 2.73}}, "charge_e": 1.12, "volume_Å³": 11.4, "moment_μB": 0.0, "cell's_moment_μB": 0.6, "atoms_near": "N 1.77 0.25 0.65; N -0.78 1.81 0.14; N -1.09 -1.63 0.87; N -0.99 -0.27 -1.92; Ti -1.88 -1.72 -0.86; Ti -2.24 1.21 -1.07; Al 1.46 0.95 2.37; N 1.63 1.53 -2.36; N -3.27 -0.19 -0.04; Ti 0.08 -3.27 0.59; Ti 3.20 -0.88 0.53; Ti -1.10 2.79 1.77; Ti -0.28 -1.87 -2.94; N -0.21 1.49 3.17; N -0.63 -3.18 -1.39; Al -0.55 3.40 -0.77; Ti 3.15 1.03 -1.36"}}}, {"hop": 4, "cell": 3, "between_sites_of": "Ti", "no_barrier": "From both sites the guest relaxed to within 1 Å of one place, so it makes no hop between them.", "no_binding": "The guest's places with and without the vacancy are 1.3 Å apart, so the difference between two sites might count as binding.", "substitution_energy_eV": {"r²SCAN": 2.81, "PBEsol": 2.99, "RPBE": 2.74}, "barrier_of_the_host's_own_atom_eV": {"r²SCAN": 0.59, "PBEsol": 0.45, "RPBE": 0.56}, "vacancy's_formation_energy_with_no_guest_eV": {"r²SCAN": 2.75, "PBEsol": 3.31, "RPBE": 2.3}, "in_r²SCAN": {"with_no_vacancy": {"distance_from_the_site_Å": 0.1, "neighbours": {"Al": {"count": 2, "shortest_Å": 2.66, "mean_Å": 2.7}, "N": {"count": 5, "shortest_Å": 2.02, "mean_Å": 2.14}, "Ti": {"count": 2, "shortest_Å": 2.78, "mean_Å": 2.84}}, "charge_e": 1.15, "volume_Å³": 9.4, "moment_μB": 0.0, "cell's_moment_μB": 0.9}, "at_the_start": {"neighbours": {"Al": {"count": 1, "shortest_Å": 2.76, "mean_Å": 2.76}, "N": {"count": 4, "shortest_Å": 1.97, "mean_Å": 2.06}, "Ti": {"count": 2, "shortest_Å": 2.98, "mean_Å": 3.05}}, "charge_e": 1.16, "volume_Å³": 11.5, "moment_μB": 0.0, "cell's_moment_μB": 1.0}}}], "run_times": ["r²SCAN relaxations and elastic bands in our DFT code, for a hop into a vacancy, 4 runs (119 atoms): 36 to 44 s each on one H200.", "searches for lower electronic states, and single points in r²SCAN, PBEsol and RPBE, in our DFT code, 6 runs (119 to 120 atoms): 34 to 154 s each on one H200.", "a search for paths on the learned potential PET-MAD-S 1.6, 4 runs (119 atoms): 54 to 570 s each on 4 vCPUs (AMD EPYC, Intel Xeon).", "r²SCAN relaxations and elastic bands in our DFT code, for a hop into a vacancy, 4 runs (119 atoms): 14 to 56 s each on one H100.", "searches for lower electronic states, and single points in r²SCAN, PBEsol and RPBE, in our DFT code, 9 runs (119 to 120 atoms): 42 to 175 s each on one H100.", "r²SCAN relaxations in our DFT code, of a guest on the host's site, 4 runs (120 atoms): 183 to 514 s each on 8 vCPUs (Intel Xeon).", "r²SCAN relaxation of an element's crystal in our DFT code, 2 runs (2 atoms): 9 to 12 s each on 8 vCPUs (AMD EPYC).", "PBEsol relaxation of an element's crystal in our DFT code, 2 runs (2 atoms): 6 to 8 s each on 8 vCPUs (AMD EPYC).", "RPBE relaxation of an element's crystal in our DFT code, 2 runs (2 atoms): 7 to 8 s each on 8 vCPUs (AMD EPYC)."]}